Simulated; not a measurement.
{"formula": "ZnAlPS", "space_group": "R3m", "property": "Pockels effect", "method": {"name": "r²SCAN perturbation theory for χ⁽²⁾, the Raman tensors, the Born charges and the vibrations at Γ, in a clamped cell at 0 K and at low optical frequency", "program": "The DFT code, with our own scripts for combining those by Veithen, Gonze and Ghosez's formula", "known_error": "In our tests on ten bulk crystals with gaps over 1.5 eV in r²SCAN, a main entry was typically 16% from the measured one and 0.6 to 1.3 times it, but three or four times off against films of AlN and GaN, and other entries were rougher."}, "notes": ["r is in Voigt's notation, with x along a and z along c. Symmetry gives the entries that aren't listed, and all change sign in the inverted crystal.", "Each largest value is over all polarisations of the light and directions of the field. The field's sense, which isn't given, is the one that makes r positive, and its parts' signs follow that.", "A field E changes the refractive index n by −n³rE/2.", "The remaining notes are on the crystal's structure and ground state.", "The gap in r²SCAN is typically 20 to 30% too narrow, by our tests."], "caution": "Some of these results are doubtful; see the notes after them.", "values": {"largest_r_pm_per_V": 1.76, "largest_n3r_pm_per_V": 28.1, "largest_n3r_over_the_permittivity_along_the_field_pm_per_V": 3.04, "of_the_largest_r": {"light_polarised": "at θ = 66° from z and φ = −30° from x", "field": "at θ = 70° from z and φ = −30° from x", "electrons_part_pm_per_V": 1.65, "ions_part_pm_per_V": 0.11, "clamped_permittivity_along_the_field": 9.24, "vibrations_that_give_most": [{"frequency_cm-1": 250, "part_pm_per_V": 0.29, "kinetic_energy": "74% on S and 25% on Zn"}, {"frequency_cm-1": 456, "part_pm_per_V": -0.24, "kinetic_energy": "53% on Al and 47% on P"}, {"frequency_cm-1": 245, "part_pm_per_V": 0.1, "kinetic_energy": "53% on Zn, 29% on S and 15% on Al"}]}, "r_pm_per_V": {"r33": -1.09, "r22": 1.09, "r51": 1.01, "r13": 0.93}, "electrons_parts_pm_per_V": {"r33": -1.37, "r22": 1.07, "r51": 0.9, "r13": 0.91}, "ions_parts_pm_per_V": {"r33": 0.28, "r22": 0.02, "r51": 0.1, "r13": 0.02}, "refractive_indices_for_light_polarised": {"across c": 2.515, "along c": 2.521}}, "structure": {"cell": {"a": 3.847, "c": 18.768}, "sites": [["Zn", "3a", 0, 0, 0], ["Al", "3a", 0, 0, 0.4977], ["P", "3a", 0, 0, 0.1243], ["S", "3a", 0, 0, 0.6207]], "relaxed_in": "r²SCAN", "starting_structure": "a calculated one, made by putting other elements into a structure from the Materials Project or the Crystallography Open Database and relaxing it with the learned potential PET-OMat"}, "ground_state": {"method": "r²SCAN", "program": "dft", "energy_above_hull_meV_per_atom": 0, "magnetic_order": "none"}, "notes_on_the_results": {"notes": ["The electrons' response keeps r²SCAN's own gap, which is about 2.6 eV on its k-mesh, though a mesh can miss the band edges. The cell is clamped, as above its acoustic resonances, so the part that a piezoelectric strain adds is left out.", "The product n³r is largest for about the same light and field as r.", "The ratio of n³r to the clamped permittivity along the field is largest for about the same light and field as r.", "The k-points, the basis and the real-space grids leave an error of up to about 10% of the largest entry of χ⁽²⁾ or of the Raman tensors. That is the program's own bound, whose part from the k-points was 2 to 25 times the true error in our tests."]}, "run_times": {"this_property": ["r²SCAN DFPT Raman tensors and χ⁽²⁾ with their ground state (4 atoms, 6×6×6 k-mesh, 10×10×10 k-mesh for the field's response in a reduced basis): 2.9 min on 16 vCPUs (Intel Xeon).", "r²SCAN DFPT Γ-point phonons, permittivity and Born charges with their ground state (4 atoms, 196 k-points, 256-point k-mesh for the field's response in a reduced basis): 3.6 min on 4 vCPUs (Intel Xeon).", "Together these used 61 vCPU-minutes."]}}